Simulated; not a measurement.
{"formula": "VO", "space_group": "Pmmn", "property": "the gap and the moments in a hybrid functional", "method": {"name": "a hybrid functional, starting from the crystal as relaxed in r²SCAN+U (U = 1 eV on V)", "program": "dft", "settings": {"hybrid": "r2SCANh"}, "run_in": "r²SCANh", "as_run": ["The DFT code calculated the crystal as relaxed in r²SCAN+U, with no atom moved and in its magnetic order, in r²SCANh, which has 10% exact exchange at every range, with the rest of exchange and correlation from r²SCAN."], "in_general": "Bands and any moments are made self-consistent in the hybrid from the ground state's magnetic order, with atoms held and without spin–orbit coupling. The less a crystal screens, the more exact exchange it needs. In our tests against 125 nonmagnetic solids' measured gaps, HSE06 was mostly nearer where PBE0 gave under 5 eV, which averaged 0.5 too wide. PBE0 was nearer above. Beyond 6.5 eV both fell short. The DFT code gives the levels and the moments, and our own scripts find the band edges among them.", "caveats": ["Real VO has many of both its V and its O sites empty. This is the ideal structure, with none empty."]}, "notes": ["The DFT code calculated the crystal as relaxed in r²SCAN+U, with no atom moved and in its magnetic order, in r²SCANh, which has 10% exact exchange at every range, with the rest of exchange and correlation from r²SCAN."], "structure": {"origin_choice": 2, "cell": {"a": 3.149, "b": 4.299, "c": 2.958}, "sites": [["V", "2a", 0.25, 0.25, 0.2146], ["O", "2b", 0.25, 0.75, 0.2819]], "relaxed_in": "r²SCAN+U (U = 1 eV on V)", "starting_structure": "a calculated one from the Materials Project"}, "values": {"band_gap_by_r²SCANh_in_eV": 2.88}, "notes_on_the_results": {"notes": ["Band gap (r²SCANh): 2.88 eV, indirect. The least direct gap is 3.29 eV. That is in the zone of the magnetic cell, which is twice as large as the crystal's primitive cell and folds its bands. r²SCAN+U's own gap is 2.28 eV, and its least direct gap is 2.69 eV.", "Moments in r²SCANh: V 2.17 (2.17 before) μB, with a net moment of 0.00 μB per formula unit."]}, "run_times": {"this_calculation": ["r²SCANh single point with band energies (8 atoms, 108 k-points, bands at 13 k-points, spin-polarised): 3.4 min on 16 vCPUs (Intel Xeon)."]}}